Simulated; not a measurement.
{"material": "amorphous Ga₀.₉Si₀.₁O₁.₅₅ on SiGe", "family": "amorphous insulators on silicon, germanium and other cubic channels", "design": {"channel": "SiGe", "host": "Ga", "guest": "Si", "share": 0.1, "nitrogen": 0}, "what": "one cell of amorphous Ga₀.₉Si₀.₁O₁.₅₅", "formula": "Ga44O76Si5", "method": "Quenched from the melt with the learned potential PET-MAD, which also gave the vibrations, and relaxed with its cell in r²SCAN (our DFT code). The gap with vibrations is from one snapshot, so its difference from the gap at rest is noisy. A gap is at Γ. It passes over one filled level for every 20 anions, and up to as many empty ones that are spread over fewer than ten atoms. The optical permittivity is from r²SCAN in VASP.", "check_against_measurements": {"summary": "This method failed its check, against internal photoemission from one group on 12 channels and photoemission from seven groups on silicon. Between channels, a change in the insulator's conduction edge over the channel's valence edge was 0.68 eV off (root mean square), where 0.5 was allowed and predicting no change gives 0.70. A change of insulator was 0.69 eV off for electrons, against 0.64, and 0.87 for holes, against 0.92. Without silica, both were about twice as far off as predicting no change. Against internal photoemission, the conduction edges of insulators other than silica lay 0.5 eV too low on silicon, on average, and 0.5 eV too high on germanium. Barriers for holes were 0.7 eV too high on average, and Al₂O₃'s and HfO₂'s on silicon 0.9 to 2.3 eV too high. Nine of the alloy channels weren't compared, SiGe among them. The channel's gap, which the barrier for electrons subtracts, is unchecked, as are the density, the permittivity and the bonds.", "properties": {}}, "caveats": ["By our own rule, a cell is partly crystallised if its cations' strongest Bragg peak is over half a perfect crystal's. Glassy ones have 0.15 to 0.4 of it, and some lie between.", "The hybrid's gaps of these glasses can miss those of real films by about 2 eV either way. Silica's is 9.9 eV against a measured 8.9 (Afanas'ev and Stesmans, 2000)."], "quench_ps": 15.3, "partly_crystallised": false, "density_g_cm3": 4.521, "optical_permittivity_zz": 3.109, "gap_ev": {"r2scan": 2.651, "hse06": 3.833, "dielectric_dependent_pbe0": 5.306, "dielectric_dependent_pbe0_with_vibrations": 5.077}, "cations": {"Ga": {"anions_around": 4.477, "median_bond_angstrom": 1.889}, "Si": {"anions_around": 4.0, "median_bond_angstrom": 1.634}}, "largest_force_left_ev_angstrom": 0.049, "structure_from_learned_potential": {"lattice_angstrom": [[11.751, 0.0, 0.0], [0.0, 11.751, 0.0], [0.0, 0.0, 11.751]], "sites_fractional": [["O", 0.2516, 0.4959, 0.2267], ["O", 0.4384, 0.4812, 0.814], ["O", 0.2215, 0.1281, 0.9408], ["O", 0.4338, 0.726, 0.0305], ["O", 0.393, 0.7259, 0.8091], ["O", 0.0886, 0.731, 0.5173], ["O", 0.8708, 0.0826, 0.7434], ["Ga", 0.0951, 0.8278, 0.8993], ["O", 0.252, 0.7551, 0.186], ["O", 0.4479, 0.5777, 0.2579], ["O", 0.0299, 0.1315, 0.2367], ["O", 0.4267, 0.1409, 0.4848], ["O", 0.3651, 0.9743, 0.0379], ["O", 0.442, 0.8633, 0.2633], ["Ga", 0.8883, 0.2038, 0.2905], ["O", 0.9775, 0.4765, 0.0133], ["Ga", 0.5512, 0.9854, 0.7655], ["Ga", 0.3741, 0.0078, 0.549], ["Si", 0.8629, 0.5229, 0.9646], ["Ga", 0.2456, 0.0394, 0.7952], ["O", 0.3774, 0.428, 0.4792], ["Ga", 0.8446, 0.541, 0.6643], ["Ga", 0.3872, 0.4738, 0.6546], ["Ga", 0.2831, 0.8796, 0.2977], ["Ga", 0.5105, 0.2519, 0.7793], ["Si", 0.4714, 0.2754, 0.162], ["Ga", 0.1246, 0.1712, 0.5959], ["O", 0.6092, 0.751, 0.607], ["O", 0.0116, 0.0966, 0.5199], ["Ga", 0.6027, 0.5761, 0.2729], ["Ga", 0.7472, 0.1889, 0.7398], ["Ga", 0.6433, 0.9592, 0.0041], ["O", 0.9438, 0.8877, 0.9011], ["O", 0.458, 0.261, 0.299], ["Ga", 0.7355, 0.4293, 0.4142], ["Si", 0.2373, 0.3675, 0.1767], ["Ga", 0.6042, 0.5994, 0.5731], ["O", 0.7088, 0.9098, 0.758], ["O", 0.2351, 0.8916, 0.8674], ["O", 0.7396, 0.8344, 0.0071], ["Ga", 0.1776, 0.8716, 0.5644], ["O", 0.685, 0.517, 0.6765], ["Ga", 0.249, 0.6835, 0.7438], ["O", 0.8337, 0.5131, 0.8281], ["Si", 0.7065, 0.2149, 0.4869], ["O", 0.8546, 0.046, 0.3198], ["Ga", 0.8239, 0.9768, 0.8495], ["O", 0.4767, 0.925, 0.6371], ["O", 0.6591, 0.0916, 0.4596], ["O", 0.9323, 0.8566, 0.1779], ["Ga", 0.5947, 0.8348, 0.246], ["Ga", 0.1189, 0.4434, 0.7151], ["O", 0.5994, 0.1297, 0.7253], ["Ga", 0.9357, 0.0065, 0.6153], ["Ga", 0.3755, 0.1244, 0.9681], ["O", 0.4526, 0.6081, 0.6042], ["O", 0.599, 0.9649, 0.1521], ["O", 0.3341, 0.5393, 0.9998], ["O", 0.0606, 0.7551, 0.0334], ["Ga", 0.9873, 0.9795, 0.2567], ["O", 0.8513, 0.7041, 0.6531], ["O", 0.8528, 0.4649, 0.5156], ["Ga", 0.9005, 0.8041, 0.0351], ["Ga", 0.3425, 0.6345, 0.1378], ["O", 0.6597, 0.3155, 0.8093], ["O", 0.1206, 0.9, 0.2838], ["O", 0.05, 0.6638, 0.3011], ["O", 0.1029, 0.711, 0.7907], ["Ga", 0.4419, 0.0005, 0.1715], ["Ga", 0.0092, 0.7198, 0.6561], ["O", 0.3198, 0.0431, 0.2632], ["O", 0.5808, 0.344, 0.1242], ["O", 0.7506, 0.449, 0.0046], ["O", 0.7875, 0.2305, 0.5955], ["O", 0.2429, 0.0111, 0.636], ["Ga", 0.3368, 0.1675, 0.3522], ["O", 0.0384, 0.8871, 0.6543], ["O", 0.135, 0.3379, 0.095], ["Ga", 0.9848, 0.327, 0.0579], ["O", 0.8215, 0.9234, 0.543], ["Ga", 0.3349, 0.5258, 0.3642], ["O", 0.615, 0.323, 0.493], ["O", 0.8376, 0.6517, 0.0113], ["Ga", 0.7298, 0.3709, 0.1378], ["O", 0.4681, 0.15, 0.1009], ["O", 0.1302, 0.1449, 0.7486], ["O", 0.3562, 0.3374, 0.1089], ["Ga", 0.1189, 0.2297, 0.8819], ["O", 0.4045, 0.07, 0.8143], ["Ga", 0.3846, 0.8523, 0.9435], ["O", 0.8614, 0.2872, 0.1556], ["O", 0.7223, 0.4723, 0.2588], ["Ga", 0.3324, 0.4035, 0.9148], ["O", 0.6381, 0.5587, 0.4287], ["O", 0.7304, 0.0656, 0.9359], ["Ga", 0.6741, 0.4706, 0.8358], ["O", 0.5336, 0.9029, 0.9002], ["O", 0.1888, 0.3718, 0.8432], ["O", 0.2886, 0.7764, 0.6284], ["O", 0.2451, 0.5347, 0.6903], ["O", 0.6092, 0.6013, 0.9139], ["O", 0.9907, 0.3031, 0.3742], ["O", 0.2877, 0.9114, 0.4532], ["O", 0.9772, 0.2396, 0.9332], ["Ga", 0.1089, 0.2066, 0.3487], ["Ga", 0.0888, 0.7669, 0.1927], ["O", 0.004, 0.5448, 0.675], ["Ga", 0.9992, 0.4055, 0.493], ["Ga", 0.448, 0.7672, 0.6478], ["O", 0.4204, 0.272, 0.9063], ["Ga", 0.4618, 0.2959, 0.5012], ["O", 0.2334, 0.2791, 0.283], ["O", 0.104, 0.5086, 0.4543], ["O", 0.4337, 0.3199, 0.6579], ["Ga", 0.6808, 0.6902, 0.0225], ["O", 0.2605, 0.6541, 0.4041], ["O", 0.6822, 0.8434, 0.3681], ["Si", 0.1226, 0.6378, 0.4139], ["Ga", 0.7474, 0.9734, 0.4099], ["Ga", 0.7444, 0.8216, 0.6352], ["O", 0.0772, 0.3299, 0.6124], ["O", 0.2102, 0.1744, 0.4609], ["Ga", 0.4494, 0.613, 0.9108], ["O", 0.7696, 0.2708, 0.3733], ["O", 0.6371, 0.695, 0.175]]}, "structure_after_r2scan": {"lattice_angstrom": [[11.84, 0.118, -0.157], [0.118, 11.72, -0.119], [-0.157, -0.119, 11.715]], "sites_fractional": [["O", 0.2504, 0.4958, 0.2234], ["O", 0.4372, 0.4805, 0.8114], ["O", 0.2233, 0.1336, 0.9391], ["O", 0.4345, 0.7268, 0.03], ["O", 0.3929, 0.7278, 0.8097], ["O", 0.0872, 0.7334, 0.5141], ["O", 0.8659, 0.0829, 0.7505], ["Ga", 0.0923, 0.8276, 0.8972], ["O", 0.2536, 0.7544, 0.1851], ["O", 0.4477, 0.578, 0.2566], ["O", 0.0274, 0.1305, 0.2332], ["O", 0.4227, 0.1406, 0.4868], ["O", 0.3628, 0.9737, 0.0356], ["O", 0.4433, 0.862, 0.2641], ["Ga", 0.8872, 0.2015, 0.2917], ["O", 0.9748, 0.4716, 0.0318], ["Ga", 0.5469, 0.9868, 0.769], ["Ga", 0.3696, 0.0096, 0.5499], ["Si", 0.8642, 0.5189, 0.9731], ["Ga", 0.2391, 0.0384, 0.795], ["O", 0.3785, 0.4293, 0.4746], ["Ga", 0.8483, 0.544, 0.6682], ["Ga", 0.3877, 0.4751, 0.6474], ["Ga", 0.2847, 0.8803, 0.2957], ["Ga", 0.5142, 0.2631, 0.7796], ["Si", 0.4725, 0.271, 0.1661], ["Ga", 0.1218, 0.1688, 0.5919], ["O", 0.6086, 0.7527, 0.6072], ["O", 0.0035, 0.096, 0.5232], ["Ga", 0.602, 0.5758, 0.2732], ["Ga", 0.7437, 0.1896, 0.7403], ["Ga", 0.6443, 0.959, 0.0096], ["O", 0.9393, 0.8833, 0.8989], ["O", 0.4579, 0.2547, 0.3031], ["Ga", 0.7359, 0.4299, 0.414], ["Si", 0.2383, 0.3656, 0.1762], ["Ga", 0.6055, 0.6003, 0.5749], ["O", 0.7046, 0.9125, 0.7595], ["O", 0.2286, 0.8924, 0.866], ["O", 0.7399, 0.8323, 0.0115], ["Ga", 0.1767, 0.8726, 0.5609], ["O", 0.6907, 0.5207, 0.6789], ["Ga", 0.2498, 0.6856, 0.7406], ["O", 0.8407, 0.5113, 0.8338], ["Si", 0.7071, 0.2167, 0.4854], ["O", 0.8564, 0.0439, 0.3198], ["Ga", 0.8192, 0.9781, 0.8538], ["O", 0.4737, 0.9258, 0.6372], ["O", 0.6601, 0.094, 0.454], ["O", 0.936, 0.8566, 0.1748], ["Ga", 0.5954, 0.8345, 0.2496], ["Ga", 0.123, 0.4453, 0.7108], ["O", 0.5963, 0.1314, 0.7345], ["Ga", 0.9354, 0.0095, 0.6227], ["Ga", 0.3764, 0.1242, 0.9653], ["O", 0.4557, 0.6087, 0.6067], ["O", 0.5975, 0.9624, 0.1562], ["O", 0.3394, 0.5384, 0.9992], ["O", 0.0618, 0.7521, 0.0291], ["Ga", 0.9893, 0.979, 0.257], ["O", 0.8526, 0.7072, 0.6545], ["O", 0.853, 0.4659, 0.5167], ["Ga", 0.9011, 0.8008, 0.0323], ["Ga", 0.347, 0.6371, 0.1345], ["O", 0.6621, 0.3207, 0.8093], ["O", 0.1227, 0.8997, 0.2842], ["O", 0.0528, 0.664, 0.2949], ["O", 0.1051, 0.7102, 0.7871], ["Ga", 0.4406, 0.9975, 0.1703], ["Ga", 0.0094, 0.7236, 0.6521], ["O", 0.318, 0.0415, 0.2591], ["O", 0.5811, 0.3376, 0.1311], ["O", 0.7501, 0.4482, 0.0059], ["O", 0.7841, 0.2301, 0.5989], ["O", 0.2383, 0.0137, 0.6329], ["Ga", 0.3334, 0.1642, 0.3528], ["O", 0.0405, 0.8891, 0.656], ["O", 0.1362, 0.3285, 0.0951], ["Ga", 0.9838, 0.3191, 0.0638], ["O", 0.8206, 0.926, 0.5489], ["Ga", 0.3355, 0.5272, 0.3594], ["O", 0.6153, 0.3254, 0.4893], ["O", 0.8381, 0.649, 0.0187], ["Ga", 0.7287, 0.3684, 0.1366], ["O", 0.4693, 0.1462, 0.1009], ["O", 0.124, 0.147, 0.7471], ["O", 0.3572, 0.3339, 0.1128], ["Ga", 0.118, 0.235, 0.8811], ["O", 0.3984, 0.0606, 0.8152], ["Ga", 0.3864, 0.8528, 0.9392], ["O", 0.8588, 0.2812, 0.1549], ["O", 0.722, 0.4715, 0.2587], ["Ga", 0.3338, 0.4048, 0.9094], ["O", 0.6355, 0.5581, 0.4296], ["O", 0.7315, 0.0644, 0.9484], ["Ga", 0.6813, 0.4747, 0.8359], ["O", 0.535, 0.9031, 0.9029], ["O", 0.1882, 0.3753, 0.8422], ["O", 0.288, 0.7775, 0.6274], ["O", 0.2465, 0.5354, 0.6861], ["O", 0.6102, 0.6024, 0.9136], ["O", 0.9899, 0.3055, 0.3705], ["O", 0.2885, 0.9093, 0.4523], ["O", 0.9774, 0.2407, 0.931], ["Ga", 0.1098, 0.212, 0.3406], ["Ga", 0.0913, 0.7662, 0.1895], ["O", 0.0057, 0.5456, 0.672], ["Ga", 0.9996, 0.41, 0.4908], ["Ga", 0.4468, 0.7688, 0.6467], ["O", 0.4214, 0.2716, 0.9031], ["Ga", 0.4646, 0.2954, 0.4938], ["O", 0.2352, 0.2825, 0.2866], ["O", 0.1021, 0.5106, 0.4509], ["O", 0.4389, 0.322, 0.6521], ["Ga", 0.6823, 0.6897, 0.0266], ["O", 0.2594, 0.6532, 0.4065], ["O", 0.687, 0.8433, 0.3709], ["Si", 0.1229, 0.6383, 0.4108], ["Ga", 0.7526, 0.9742, 0.411], ["Ga", 0.7425, 0.8246, 0.6353], ["O", 0.0825, 0.3313, 0.6063], ["O", 0.204, 0.1657, 0.4559], ["Ga", 0.451, 0.6122, 0.9102], ["O", 0.7719, 0.2708, 0.3757], ["O", 0.6349, 0.6929, 0.1767]]}, "run_times": ["r²SCAN and HSE06 on the channel's crystal in our DFT code (8 atoms): 40 s on 16 vCPUs (AMD EPYC).", "melt, quench and vibrations of the glass with PET-MAD, 6 runs (125 atoms): 2,671 to 3,158 s each on 4 vCPUs (AMD EPYC).", "r²SCAN relaxation of the glass in our DFT code, 6 runs (125 atoms): 157 to 601 s each on 16 vCPUs (AMD EPYC, Intel Xeon).", "levels of the glass in our DFT code, once with HSE06 and twice with dielectric-dependent PBE0, 6 runs (125 atoms): 372 to 672 s each on 16 vCPUs (AMD EPYC).", "melt and quench of the insulator on the channel with PET-MAD, 10 runs (247 atoms): 687 to 1,580 s each on 16 vCPUs (AMD EPYC, Intel Xeon).", "r²SCAN relaxation of the stack in our DFT code, 10 runs (247 atoms): 205 to 634 s each on 16 vCPUs (AMD EPYC, Intel Xeon)."]}